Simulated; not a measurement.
{"formula": "C8H17B10NO", "space_group": "P2_1", "property": "electric field gradients and quadrupole couplings", "method": {"name": "r²SCAN+rVV10", "program": "dft", "known_error": "In our tests on 74 crystals, 83 quadrupole couplings of various elements lay typically 10% from the measured ones, and within 25% four times in five, though small ones can be far off."}, "notes": ["The gradients are for atoms at rest. Vzz is the tensor's principal value of largest size. A coupling is the size of eQVzz/h, for the isotope's tabulated quadrupole moment Q (Stone, IAEA, INDC(NDS)-0833, 2021). A site's number counts its element's sites in the structure's order.", "Our tests had no ²H, and no ¹⁴N in a molecule. Where water or a CH₃, NH₃ or NH₄ group turns, a measured coupling is an average, and can be far smaller.", "The remaining notes are on the crystal's structure and ground state.", "In a crystal of molecules, the gap in r²SCAN+rVV10 was typically 35 to 45% narrower than by G₀W₀ in our tests."], "caution": "Some of these results are doubtful; see the notes after them.", "structure": {"cell": {"a": 10.145, "b": 6.714, "c": 10.134, "beta": 105.16}, "sites": [["C", "2a", 0.0011, 0, 0.1188], ["C", "2a", 0.1099, 0.9465, 0.2527], ["C", "2a", 0.14, 0.4259, 0.8825], ["C", "2a", 0.234, 0.5563, 0.8509], ["C", "2a", 0.2947, 0.1692, 0.9151], ["C", "2a", 0.316, 0.7279, 0.3867], ["C", "2a", 0.3627, 0.4863, 0.8507], ["C", "2a", 0.394, 0.2879, 0.8833], ["H", "2a", 0.0037, 0.6625, 0.8834], ["H", "2a", 0.0544, 0.3246, 0.6185], ["H", "2a", 0.0431, 0.2381, 0.372], ["H", "2a", 0.0783, 0.0481, 0.9657], ["H", "2a", 0.1044, 0.5667, 0.233], ["H", "2a", 0.1529, 0.9885, 0.6397], ["H", "2a", 0.193, 0.5599, 0.5404], ["H", "2a", 0.2048, 0.7096, 0.8249], ["H", "2a", 0.2516, 0.2385, 0.2182], ["H", "2a", 0.2882, 0.8124, 0.1375], ["H", "2a", 0.3151, 0.0136, 0.9426], ["H", "2a", 0.3482, 0.2539, 0.5358], ["H", "2a", 0.381, 0.6005, 0.3854], ["H", "2a", 0.4358, 0.8227, 0.6283], ["H", "2a", 0.437, 0.5845, 0.8247], ["H", "2a", 0.4926, 0.2257, 0.8836], ["H", "2a", 0.4988, 0.9746, 0.3778], ["B", "2a", 0.062, 0.8571, 0.3918], ["B", "2a", 0.1214, 0.104, 0.3874], ["B", "2a", 0.1493, 0.7063, 0.3003], ["B", "2a", 0.1824, 0.9564, 0.5358], ["B", "2a", 0.2004, 0.7091, 0.481], ["B", "2a", 0.2467, 0.1059, 0.2941], ["B", "2a", 0.2641, 0.86, 0.2407], ["B", "2a", 0.2966, 0.1111, 0.4752], ["B", "2a", 0.3453, 0.8666, 0.5325], ["B", "2a", 0.3845, 0.9587, 0.3835], ["O", "2a", 0.0391, 0.9314, 0.0035], ["N", "2a", 0.1705, 0.2352, 0.9144]], "relaxed_in": "r²SCAN+rVV10", "starting_structure": "a measured one from the Crystallography Open Database"}, "values": {"sites": {"C1": {"Vzz_1e21_V_per_m2": -2.79, "asymmetry": 0.93}, "C2": {"Vzz_1e21_V_per_m2": -1.02, "asymmetry": 0.2}, "C3": {"Vzz_1e21_V_per_m2": 2.88, "asymmetry": 0.62}, "C4": {"Vzz_1e21_V_per_m2": 2.83, "asymmetry": 0.12}, "C5": {"Vzz_1e21_V_per_m2": 2.94, "asymmetry": 0.62}, "C6": {"Vzz_1e21_V_per_m2": -1.34, "asymmetry": 0.06}, "C7": {"Vzz_1e21_V_per_m2": 3.8, "asymmetry": 0.09}, "C8": {"Vzz_1e21_V_per_m2": 2.84, "asymmetry": 0.13}, "H1": {"Vzz_1e21_V_per_m2": 2.47, "asymmetry": 0.04, "isotope": "2H", "quadrupole_coupling_size_MHz": 0.171, "highest_NQR_line_MHz": 0.129}, "H2": {"Vzz_1e21_V_per_m2": 2.06, "asymmetry": 0.04, "isotope": "2H", "quadrupole_coupling_size_MHz": 0.143, "highest_NQR_line_MHz": 0.108}, "H3": {"Vzz_1e21_V_per_m2": 2.02, "asymmetry": 0.04, "isotope": "2H", "quadrupole_coupling_size_MHz": 0.14, "highest_NQR_line_MHz": 0.106}, "H4": {"Vzz_1e21_V_per_m2": 2.66, "asymmetry": 0.2, "isotope": "2H", "quadrupole_coupling_size_MHz": 0.184, "highest_NQR_line_MHz": 0.147}, "H5": {"Vzz_1e21_V_per_m2": 2.03, "asymmetry": 0.04, "isotope": "2H", "quadrupole_coupling_size_MHz": 0.141, "highest_NQR_line_MHz": 0.107}, "H6": {"Vzz_1e21_V_per_m2": 2.04, "asymmetry": 0.01, "isotope": "2H", "quadrupole_coupling_size_MHz": 0.141, "highest_NQR_line_MHz": 0.106}, "H7": {"Vzz_1e21_V_per_m2": 2.05, "asymmetry": 0.03, "isotope": "2H", "quadrupole_coupling_size_MHz": 0.141, "highest_NQR_line_MHz": 0.107}, "H8": {"Vzz_1e21_V_per_m2": 2.86, "asymmetry": 0.07, "isotope": "2H", "quadrupole_coupling_size_MHz": 0.198, "highest_NQR_line_MHz": 0.152}, "H9": {"Vzz_1e21_V_per_m2": 2.01, "asymmetry": 0.03, "isotope": "2H", "quadrupole_coupling_size_MHz": 0.139, "highest_NQR_line_MHz": 0.105}, "H10": {"Vzz_1e21_V_per_m2": 2.09, "asymmetry": 0.03, "isotope": "2H", "quadrupole_coupling_size_MHz": 0.145, "highest_NQR_line_MHz": 0.11}, "H11": {"Vzz_1e21_V_per_m2": 2.81, "asymmetry": 0.07, "isotope": "2H", "quadrupole_coupling_size_MHz": 0.194, "highest_NQR_line_MHz": 0.149}, "H12": {"Vzz_1e21_V_per_m2": 2.06, "asymmetry": 0.01, "isotope": "2H", "quadrupole_coupling_size_MHz": 0.142, "highest_NQR_line_MHz": 0.107}, "H13": {"Vzz_1e21_V_per_m2": 2.84, "asymmetry": 0.01, "isotope": "2H", "quadrupole_coupling_size_MHz": 0.196, "highest_NQR_line_MHz": 0.148}, "H14": {"Vzz_1e21_V_per_m2": 2.04, "asymmetry": 0.02, "isotope": "2H", "quadrupole_coupling_size_MHz": 0.141, "highest_NQR_line_MHz": 0.106}, "H15": {"Vzz_1e21_V_per_m2": 2.85, "asymmetry": 0.04, "isotope": "2H", "quadrupole_coupling_size_MHz": 0.197, "highest_NQR_line_MHz": 0.15}, "H16": {"Vzz_1e21_V_per_m2": 2.89, "asymmetry": 0.06, "isotope": "2H", "quadrupole_coupling_size_MHz": 0.2, "highest_NQR_line_MHz": 0.153}, "H17": {"Vzz_1e21_V_per_m2": 2.06, "asymmetry": 0.01, "isotope": "2H", "quadrupole_coupling_size_MHz": 0.142, "highest_NQR_line_MHz": 0.107}, "B1": {"Vzz_1e21_V_per_m2": -1.61, "asymmetry": 0.61, "Vzz_axis": "towards a neighbouring H", "isotope": "11B", "quadrupole_coupling_size_MHz": 1.58, "highest_NQR_line_MHz": 0.836}, "B2": {"Vzz_1e21_V_per_m2": -1.53, "asymmetry": 0.52, "Vzz_axis": "towards a neighbouring H", "isotope": "11B", "quadrupole_coupling_size_MHz": 1.5, "highest_NQR_line_MHz": 0.786}, "B3": {"Vzz_1e21_V_per_m2": -1.69, "asymmetry": 0.52, "Vzz_axis": "towards a neighbouring H", "isotope": "11B", "quadrupole_coupling_size_MHz": 1.65, "highest_NQR_line_MHz": 0.864}, "B4": {"Vzz_1e21_V_per_m2": -1.22, "asymmetry": 0.09, "Vzz_axis": "towards a neighbouring H", "isotope": "11B", "quadrupole_coupling_size_MHz": 1.2, "highest_NQR_line_MHz": 0.601}, "B5": {"Vzz_1e21_V_per_m2": -1.58, "asymmetry": 0.54, "Vzz_axis": "towards a neighbouring H", "isotope": "11B", "quadrupole_coupling_size_MHz": 1.55, "highest_NQR_line_MHz": 0.814}, "B6": {"Vzz_1e21_V_per_m2": -1.47, "asymmetry": 0.63, "Vzz_axis": "towards a neighbouring H", "isotope": "11B", "quadrupole_coupling_size_MHz": 1.44, "highest_NQR_line_MHz": 0.766}, "B7": {"Vzz_1e21_V_per_m2": -1.54, "asymmetry": 0.59, "Vzz_axis": "towards a neighbouring H", "isotope": "11B", "quadrupole_coupling_size_MHz": 1.51, "highest_NQR_line_MHz": 0.8}, "B8": {"Vzz_1e21_V_per_m2": -1.26, "asymmetry": 0.08, "Vzz_axis": "towards a neighbouring H", "isotope": "11B", "quadrupole_coupling_size_MHz": 1.23, "highest_NQR_line_MHz": 0.617}, "B9": {"Vzz_1e21_V_per_m2": -1.44, "asymmetry": 0.61, "Vzz_axis": "at 12° to the line to its nearest atom, an H", "isotope": "11B", "quadrupole_coupling_size_MHz": 1.41, "highest_NQR_line_MHz": 0.748}, "B10": {"Vzz_1e21_V_per_m2": -1.49, "asymmetry": 0.61, "Vzz_axis": "towards a neighbouring H", "isotope": "11B", "quadrupole_coupling_size_MHz": 1.46, "highest_NQR_line_MHz": 0.774}, "O": {"Vzz_1e21_V_per_m2": 16.5, "asymmetry": 0.91, "isotope": "17O", "quadrupole_coupling_size_MHz": 10.2, "highest_NQR_line_MHz": 2.74}, "N": {"Vzz_1e21_V_per_m2": -8.64, "asymmetry": 0.21, "isotope": "14N", "quadrupole_coupling_size_MHz": 4.27, "highest_NQR_line_MHz": 3.43}}}, "ground_state": {"method": "r²SCAN+rVV10", "program": "dft", "energy_above_hull_meV_per_atom": 236, "magnetic_order": "none"}, "notes_on_the_results": {"notes": ["By Löwdin's projections, B1's p orbital along the axis of Vzz holds 0.99 electrons, and the two across it 0.68 each on average; B3's p orbital along the axis of Vzz holds 0.97 electrons, and the two across it 0.64 each on average; B5's p orbital along the axis of Vzz holds 0.99 electrons, and the two across it 0.67 each on average. These counts move charge from anions to cations, so they compare only between sites with like neighbours, and to about 0.03 electron. In our tests such counts followed large changes of a gradient, but not always those of about 10%.", "Where the asymmetry is near 1, Vzz's sign and axis say little."]}, "run_times": {"this_property": ["r²SCAN+rVV10 single point with electric field gradients (74 atoms, 54 k-points): 34 s on 16 vCPUs (Intel Xeon).", "r²SCAN+rVV10 single point (74 atoms, 54 k-points): 56 s on 16 vCPUs (Intel Xeon).", "Together these used 24 vCPU-minutes."]}}